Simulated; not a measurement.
{"material": "R-3m PdCoO₂(01-12) on P2₁/m MoTe₂(001)", "family": "joints between two conductors", "design": {"substrate": "MoTe2 P2_1/m", "film": "PdCoO2", "fit": 1}, "method": "One abrupt interface between two stoichiometric slabs in vacuum, at 0 K, with the film strained to the substrate. Indices are on the axes of each space group's standard setting. Each crystal was relaxed beforehand in r²SCAN+rVV10 in VASP. The learned potential PET-MAD ranked its faces and endings, and with D3 chose the arrangement, and but for magnetic metals and some other magnets set the film's thinning and inner displacements and each slab's far face, which DFT holds as they are. r²SCAN+rVV10 in our DFT code (PAW, 480 eV, dipole correction) relaxed up to 6 Å on each side of the interface, and the same atoms of each slab alone, for up to three pairs of endings. The values are those of the pair with the highest work of separation less the cost of its two cuts, which is the potential's less what the bare slabs gain in DFT.", "check_against_measurements": {"summary": "The works were compared with published values for 30 pairs. The 6 pairs of solid elements, whose values rest on estimated surface energies, were 0.27 J/m² off (root mean square), but the 24 of a metal on a carbide, nitride or boride, mostly measured as liquid drops and then raised by 28% (the median by which the solid metals' calculated surface energies exceed their liquids' measured surface tensions), were 1.3 J/m² too high on average, and their differences hardly beat predicting none (1.15 against 1.26 J/m²). The work functions of 41 faces, nearly all of elements, were 0.31 eV off, and 0.11 eV too low on average. Works between other compounds, and the distance, are unchecked. About a fifth of the library was added after this comparison: most of its magnets, ordered alloys and semimetals, every crystal of over 24 atoms, and those with Pr, Nd or a noble gas.", "properties": {"work of separation": {"bar": "missed, with an error in a change of 1.18 J/m², against a bar of 0.45 and 1.44 for predicting no change", "least_change_taken_as_resolved": "1.45 J/m²"}, "contact potential": {"bar": "missed, with an error in a change of 0.41 eV, against a bar of 0.30 and 0.82 for predicting no change", "least_change_taken_as_resolved": "0.45 eV"}}}, "warnings": ["Nothing tests how far the two crystals would react in time, or whether this interface could be grown. Other faces, endings or oxygen contents can give very different values."], "caution": "Some of these results are doubtful; see the notes after them.", "substrate": {"formula": "MoTe2", "space_group": "P2_1/m", "lattice_lengths_A": [6.331, 3.497, 14.167], "face": "(001)", "cells_in_the_ending": 1, "outer_planes_before_relaxing": "Te, Te at 0.6 Å, Mo₂ at 2.1 Å", "on_the_relaxed_bare_face": "each element's outermost atom lies at a depth of 0.0 Å for Te and 1.9 Å for Mo", "bare_work_function_eV": 4.78}, "film": {"formula": "PdCoO2", "space_group": "R-3m", "lattice_lengths_A": [2.817, 2.817, 17.74], "face": "(01-12)", "cells_in_the_ending": 1, "outer_planes_before_relaxing": "O, PdCo at 0.5 Å, O at 1.1 Å, O at 2.4 Å", "on_the_relaxed_bare_face": "each element's outermost atom lies at a depth of 0.0 Å for O, 0.5 Å for Co and 0.5 Å for Pd", "note": "The lattice lengths are the unstrained crystal's, and the bare levels the strained film's.", "bare_work_function_eV": 4.99}, "fit": "5 cells of PdCoO₂(01-12) on 4 of MoTe₂(001), with [01-1-1] along [100], in 88.6 Å² and 148 atoms; the film is strained by +3.2% and −0.7% in the plane and −1.0% along its normal", "values": {"work_of_separation_J_per_m2": 0.71, "shortest_distance_across_A": 2.65, "contact_potential_eV": 0.21}, "standard_errors": {"contact_potential_eV": 0.02, "shortest_distance_across_A": 0.01}, "definitions": {"work_of_separation_J_per_m2": "The energy to part the interface into two relaxed slabs, with the film still strained.", "shortest_distance_across_A": "The shortest distance between an atom of the substrate and one of the film.", "contact_potential_eV": "The film's work function less the substrate's, on the bare faces that join.", "standard_errors": "Rough allowances for tied endings, a field in a slab, charge in r²SCAN's bands or a semimetal's gap on the k-mesh. They aren't statistical, and leave out the method's own error."}, "search": ["the learned potential PET-MAD, with D3's dispersion, relaxed 32 placings of 2 pairs of endings, and has a work of separation of 0.85 J/m² for this one", "MoTe₂ ends, before relaxing and in one cell of its face, in Te, Te at 0.6 Å, Mo₂ at 2.1 Å", "PdCoO₂ ends, before relaxing and in one cell of its face, in O, PdCo at 0.5 Å, O at 1.1 Å, O at 2.4 Å"], "other_endings": ["in the same DFT with MoTe₂ ending in another arrangement of the same planes, which ranks 0.00 J/m² behind: contact potential +0.26 eV and work of separation 0.71 J/m², with a bare work function of 4.73 eV for MoTe₂ and Pd–Te nearest across (its joined cell's furthest atom, of Te, moved 0.34 Å)", "another pair of endings ties with the first, in this ranking or in the potential's alone, so its values could have come first"], "bonding": "shortest distance across 2.65 Å (Pd–Te, the film's atom first); contacts within 1.17 times their covalent radii and 0.7 Å of both atoms' shortest: Pd–Te 5.6 per nm² at 2.65–2.96 Å, Co–Te 2.3 per nm² at 3.03–3.04 Å", "structure": {"cell_A": [[0.0, 6.331, 0.0], [-13.989, 0.0, 0.0], [0.0, 0.0, 38.4]], "symbols": "Te Te Mo Mo Te Te Te Te Mo Mo Te Te Te Te Mo Mo Te Te Te Te Mo Mo Te Te Te Te Mo Mo Te Te Te Te Mo Mo Te Te Te Te Mo Mo Te Te Te Te Mo Mo Te Te O Co Pd O O Co Pd O O Co Pd O O Co Pd O O Co Pd O O Co Pd O O Co Pd O O Co Pd O O Co Pd O O Co Pd O O Co Pd O O Co Pd O O Co Pd O O Co Pd O O Co Pd O O Co Pd O O Co Pd O O Co Pd O O Co Pd O O Co Pd O O Co Pd O O Co Pd O O Co Pd O O Co Pd O O Co Pd O", "substrate_atoms": 48, "positions_from_the_learned_potential_A": [[-9.61, 5.04, 7.59], [-7.87, 1.9, 8.16], [-7.87, 4.38, 9.54], [-9.62, 0.33, 9.74], [-9.62, 2.8, 11.08], [-7.87, 6.0, 11.68], [-7.87, 3.36, 14.5], [-9.62, 0.21, 15.17], [-9.58, 4.06, 16.47], [-7.78, 1.72, 16.65], [-7.82, 5.58, 18.03], [-9.58, 2.41, 18.52], [-6.12, 5.04, 7.59], [-4.37, 1.9, 8.16], [-4.37, 4.38, 9.54], [-6.12, 0.33, 9.74], [-6.12, 2.8, 11.08], [-4.37, 6.0, 11.68], [-4.36, 3.36, 14.5], [-6.11, 0.19, 15.05], [-6.11, 4.07, 16.43], [-4.45, 1.73, 16.65], [-4.42, 5.58, 18.03], [-6.11, 2.47, 18.56], [-2.62, 5.04, 7.59], [-0.87, 1.9, 8.16], [-0.87, 4.38, 9.54], [-2.62, 0.33, 9.74], [-2.62, 2.8, 11.08], [-0.87, 6.0, 11.68], [-0.86, 3.38, 14.59], [-2.61, 0.21, 15.17], [-2.66, 4.06, 16.48], [-0.79, 1.74, 16.71], [-0.92, 5.59, 18.04], [-2.64, 2.41, 18.53], [-13.11, 5.04, 7.59], [-11.36, 1.9, 8.16], [-11.36, 4.38, 9.54], [-13.12, 0.33, 9.74], [-13.11, 2.8, 11.08], [-11.37, 6.0, 11.68], [-11.37, 3.37, 14.57], [-13.1, 0.19, 15.14], [-13.09, 4.07, 16.55], [-11.44, 1.74, 16.71], [-11.3, 5.59, 18.06], [-13.11, 2.47, 18.68], [-8.97, 1.31, 30.81], [-7.57, 2.39, 30.32], [-8.97, 5.71, 30.3], [-8.97, 3.67, 29.94], [-7.57, 2.09, 28.52], [-8.97, 3.28, 28.06], [-7.57, 0.1, 28.02], [-7.57, 4.46, 27.56], [-8.97, 2.84, 26.22], [-7.57, 4.02, 25.72], [-8.97, 0.85, 25.72], [-8.97, 5.21, 25.23], [-7.57, 3.6, 23.87], [-8.97, 4.79, 23.37], [-7.58, 1.62, 23.41], [-7.57, 5.97, 22.89], [-8.99, 4.39, 21.5], [-7.58, 5.63, 21.05], [-8.98, 2.36, 21.15], [-9.0, 0.42, 20.65], [-11.77, 1.31, 30.81], [-10.37, 2.39, 30.32], [-11.76, 5.71, 30.3], [-11.77, 3.67, 29.94], [-10.37, 2.09, 28.52], [-11.77, 3.28, 28.06], [-10.37, 0.1, 28.02], [-10.37, 4.46, 27.56], [-11.77, 2.84, 26.22], [-10.37, 4.02, 25.72], [-11.77, 0.85, 25.72], [-11.76, 5.21, 25.24], [-10.37, 3.6, 23.88], [-11.76, 4.79, 23.4], [-10.37, 1.63, 23.42], [-10.36, 5.98, 22.93], [-11.78, 4.41, 21.53], [-10.39, 5.65, 21.1], [-11.77, 2.4, 21.16], [-11.79, 0.47, 20.72], [-0.58, 1.31, 30.81], [-13.17, 2.39, 30.32], [-0.57, 5.71, 30.3], [-0.58, 3.67, 29.94], [-13.17, 2.09, 28.52], [-0.58, 3.28, 28.06], [-13.17, 0.1, 28.02], [-13.17, 4.46, 27.56], [-0.58, 2.84, 26.22], [-13.17, 4.02, 25.72], [-0.58, 0.85, 25.72], [-0.58, 5.21, 25.24], [-13.17, 3.6, 23.89], [-0.58, 4.79, 23.4], [-13.17, 1.63, 23.45], [-13.17, 5.98, 22.97], [-0.57, 4.41, 21.53], [-13.17, 5.68, 21.17], [-0.57, 2.4, 21.15], [-0.56, 0.47, 20.72], [-3.38, 1.31, 30.81], [-1.98, 2.39, 30.32], [-3.37, 5.71, 30.3], [-3.37, 3.67, 29.94], [-1.98, 2.09, 28.52], [-3.38, 3.28, 28.06], [-1.97, 0.1, 28.02], [-1.98, 4.46, 27.56], [-3.37, 2.84, 26.22], [-1.98, 4.02, 25.72], [-3.37, 0.85, 25.72], [-3.38, 5.21, 25.23], [-1.98, 3.6, 23.88], [-3.38, 4.79, 23.38], [-1.97, 1.63, 23.43], [-1.98, 5.98, 22.93], [-3.35, 4.39, 21.51], [-1.95, 5.66, 21.12], [-3.36, 2.37, 21.14], [-3.35, 0.43, 20.66], [-6.17, 1.31, 30.81], [-4.77, 2.39, 30.32], [-6.17, 5.71, 30.3], [-6.17, 3.67, 29.94], [-4.77, 2.09, 28.52], [-6.17, 3.28, 28.06], [-4.77, 0.1, 28.02], [-4.77, 4.46, 27.56], [-6.17, 2.84, 26.22], [-4.77, 4.02, 25.72], [-6.17, 0.85, 25.72], [-6.17, 5.21, 25.22], [-4.77, 3.6, 23.87], [-6.17, 4.79, 23.37], [-4.77, 1.62, 23.41], [-4.77, 5.97, 22.9], [-6.17, 4.39, 21.51], [-4.76, 5.63, 21.06], [-6.17, 2.35, 21.18], [-6.17, 0.41, 20.64]], "relaxed_positions_A": [[-9.61, 5.04, 7.59], [-7.87, 1.9, 8.16], [-7.87, 4.38, 9.54], [-9.62, 0.33, 9.74], [-9.62, 2.8, 11.08], [-7.87, 6.0, 11.68], [-7.87, 3.27, 14.6], [-9.62, 0.1, 15.23], [-9.58, 3.95, 16.57], [-7.85, 1.64, 16.77], [-7.82, 5.49, 18.16], [-9.59, 2.36, 18.68], [-6.12, 5.04, 7.59], [-4.37, 1.9, 8.16], [-4.37, 4.38, 9.54], [-6.12, 0.33, 9.74], [-6.12, 2.8, 11.08], [-4.37, 6.0, 11.68], [-4.37, 3.27, 14.6], [-6.12, 0.1, 15.2], [-6.12, 3.96, 16.54], [-4.39, 1.64, 16.77], [-4.43, 5.49, 18.16], [-6.12, 2.37, 18.65], [-2.62, 5.04, 7.59], [-0.87, 1.9, 8.16], [-0.87, 4.38, 9.54], [-2.62, 0.33, 9.74], [-2.62, 2.8, 11.08], [-0.87, 6.0, 11.68], [-0.86, 3.29, 14.67], [-2.62, 0.1, 15.23], [-2.66, 3.95, 16.57], [-0.88, 1.65, 16.81], [-0.94, 5.49, 18.16], [-2.64, 2.35, 18.68], [-13.11, 5.04, 7.59], [-11.36, 1.9, 8.16], [-11.36, 4.38, 9.54], [-13.12, 0.33, 9.74], [-13.11, 2.8, 11.08], [-11.37, 6.0, 11.68], [-11.38, 3.28, 14.66], [-13.11, 0.09, 15.27], [-13.11, 3.95, 16.63], [-11.36, 1.65, 16.81], [-11.29, 5.49, 18.17], [-13.12, 2.33, 18.75], [-8.97, 1.34, 30.95], [-7.57, 2.42, 30.46], [-8.97, 5.74, 30.44], [-8.97, 3.7, 30.08], [-7.57, 2.12, 28.65], [-8.97, 3.31, 28.2], [-7.57, 0.14, 28.16], [-7.57, 4.49, 27.69], [-8.97, 2.87, 26.36], [-7.57, 4.05, 25.86], [-8.97, 0.89, 25.86], [-8.97, 5.24, 25.36], [-7.57, 3.61, 24.01], [-8.97, 4.8, 23.51], [-7.57, 1.63, 23.54], [-7.57, 5.98, 23.02], [-8.99, 4.37, 21.66], [-7.59, 5.59, 21.18], [-8.99, 2.34, 21.3], [-9.0, 0.4, 20.79], [-11.77, 1.34, 30.95], [-10.37, 2.42, 30.46], [-11.76, 5.74, 30.44], [-11.77, 3.7, 30.08], [-10.37, 2.12, 28.65], [-11.77, 3.31, 28.2], [-10.37, 0.14, 28.16], [-10.37, 4.49, 27.69], [-11.77, 2.87, 26.36], [-10.37, 4.05, 25.86], [-11.77, 0.89, 25.86], [-11.76, 5.24, 25.38], [-10.36, 3.61, 24.02], [-11.76, 4.8, 23.54], [-10.36, 1.63, 23.57], [-10.36, 5.99, 23.06], [-11.78, 4.39, 21.7], [-10.4, 5.62, 21.24], [-11.79, 2.37, 21.33], [-11.8, 0.44, 20.86], [-0.58, 1.34, 30.95], [-13.17, 2.42, 30.46], [-0.57, 5.74, 30.44], [-0.58, 3.7, 30.08], [-13.17, 2.12, 28.65], [-0.58, 3.31, 28.2], [-13.16, 0.14, 28.16], [-13.17, 4.49, 27.69], [-0.57, 2.87, 26.36], [-13.17, 4.05, 25.86], [-0.58, 0.89, 25.86], [-0.58, 5.24, 25.38], [-13.17, 3.61, 24.03], [-0.58, 4.8, 23.55], [-13.17, 1.64, 23.6], [-13.17, 5.99, 23.12], [-0.56, 4.4, 21.7], [-13.17, 5.66, 21.32], [-0.56, 2.38, 21.33], [-0.55, 0.45, 20.87], [-3.38, 1.34, 30.95], [-1.98, 2.42, 30.46], [-3.37, 5.74, 30.44], [-3.37, 3.7, 30.08], [-1.98, 2.12, 28.65], [-3.37, 3.31, 28.2], [-1.97, 0.14, 28.16], [-1.97, 4.49, 27.69], [-3.37, 2.87, 26.36], [-1.97, 4.05, 25.86], [-3.37, 0.89, 25.86], [-3.38, 5.24, 25.37], [-1.98, 3.61, 24.03], [-3.38, 4.8, 23.52], [-1.98, 1.63, 23.57], [-1.98, 5.99, 23.07], [-3.35, 4.37, 21.67], [-1.95, 5.63, 21.25], [-3.35, 2.34, 21.3], [-3.34, 0.4, 20.8], [-6.17, 1.34, 30.95], [-4.77, 2.42, 30.46], [-6.17, 5.74, 30.44], [-6.17, 3.7, 30.08], [-4.77, 2.12, 28.65], [-6.17, 3.31, 28.2], [-4.77, 0.14, 28.16], [-4.77, 4.49, 27.69], [-6.17, 2.87, 26.36], [-4.77, 4.05, 25.86], [-6.17, 0.89, 25.86], [-6.17, 5.24, 25.36], [-4.78, 3.61, 24.01], [-6.17, 4.8, 23.5], [-4.78, 1.63, 23.54], [-4.78, 5.98, 23.02], [-6.17, 4.36, 21.65], [-4.75, 5.6, 21.18], [-6.17, 2.32, 21.3], [-6.17, 0.38, 20.76]], "largest_force_eV_per_A": 0.078}, "notes_on_the_results": {"warnings": ["MoTe₂ has few states at its Fermi level, which its faces, strain or doping can therefore move, and it's calculated without spin–orbit coupling."]}, "run_times": ["structure search with the learned potential PET-MAD and D3 (148 atoms): 234 s on 16 vCPUs (AMD EPYC).", "r²SCAN+rVV10 relaxation of a slab in our DFT code, 5 runs (48 to 148 atoms): 120 to 1,371 s each on 16 vCPUs (Intel Xeon).", "r²SCAN+rVV10 single point of a slab in our DFT code, 2 runs (148 atoms): 491 to 656 s each on 60 vCPUs (Intel Xeon).", "r²SCAN+rVV10 single point of a slab in our DFT code, 3 runs (48 to 100 atoms): 112 to 474 s each on 16 vCPUs (Intel Xeon)."]}